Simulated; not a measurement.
{"formula": "La2Co4Ge3Sb", "space_group": "P4mm", "property": "magnetic moments under pressure", "method": {"name": "r²SCAN, from cells of slightly less and more volume with the shape and atoms relaxed, at 0 K", "program": "dft", "known_error": "In our tests of r²SCAN on three strongly magnetic metals, the net moment's fall with pressure was within 12% of the measured one in two of them, but three times too small in YFe₂, and in 29 crystals whose d ln m/d ln V was 1 or more, another meta-GGA found no magnetic order in half, and typically differed by a factor of two in the rest."}, "notes": ["The values leave out spin–orbit coupling.", "The remaining notes are on the crystal's structure and ground state.", "r²SCAN puts the magnetic metals Cr, Fe and Co too low in energy beside many of their compounds, so one that has been made can seem unstable, most of all where that element is among its competing phases.", "r²SCAN can give a metal moments that are too large, or that the real one lacks, and can choose the wrong order."], "caution": "The crystal's structure or ground state is in some doubt; see the notes after the results.", "structure": {"cell": {"a": 4.194, "c": 10.334}, "sites": [["La", "1a", 0, 0, 0], ["La", "1b", 0.5, 0.5, 0.4836], ["Co", "2c", 0.5, 0, 0.2395], ["Co", "2c", 0.5, 0, 0.7208], ["Ge", "1a", 0, 0, 0.3487], ["Ge", "1a", 0, 0, 0.6141], ["Ge", "1b", 0.5, 0.5, 0.1358], ["Sb", "1b", 0.5, 0.5, 0.853]], "relaxed_in": "r²SCAN", "starting_structure": "a calculated one, made by putting other elements into a structure from the Materials Project or the Crystallography Open Database and relaxing it with the learned potential PET-OMat"}, "values": {"log_moment_slope_with_log_volume": 1.85, "hydrostatic_bulk_modulus_GPa": 100}, "ground_state": {"method": "r²SCAN", "program": "dft", "energy_above_hull_meV_per_atom": 74, "magnetic_order": "antiferromagnetic"}, "notes_on_the_results": {"notes": ["With 2% less and more volume (steps of 0.02 in ln V), and the shape and atoms relaxed, in the same magnetic order, the pressure changes by +2.11 and −1.90 GPa, which is a bulk modulus of 100 GPa. Each 1% of volume changes a by 0.29% and c by 0.42%.", "The integral of the spin density's size, which is 0.56 μB per atom, changes by −3.74% when squeezed and by +3.66% when stretched, so d ln m/d ln V is 1.85.", "The remaining notes are on the crystal's structure and ground state.", "In its magnetic order, a distortion strains the crystal by up to 1.3%, which is averaged out in the structure that is given."]}, "run_times": {"this_property": ["r²SCAN relaxation in a fixed cell, 6 runs (20 atoms, 240 k-points, spin-polarised): from 81 s (2 steps) to 4.3 min (4 steps) on 16 vCPUs (Intel Xeon), summing to 16 min."]}}